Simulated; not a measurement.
{"formula": "Ta3Pt5", "space_group": "P4/mmm", "property": "plasma frequency and Fermi velocity", "method": {"name": "r²SCAN", "program": "The DFT code and BoltzTraP2 26.3.1", "known_error": "In our tests on 28 metals, its plasma frequencies missed the measured ones by 13% in the median and were mostly too high, most of all in the magnets Fe and FeSn, at 1.7 and 2.6 times the measured."}, "notes": ["BoltzTraP2 interpolated the bands from 385 irreducible k-points. The sums over the Fermi surface are at 300 K, without spin–orbit coupling. The plasma frequency is Drude's, unscreened. All electrons are taken to have one mean free path λ, which isn't calculated. Correlations that make electrons heavier are left out."], "structure": {"cell": {"a": 3.405, "c": 11.296}, "sites": [["Ta", "1a", 0, 0, 0], ["Ta", "2h", 0.5, 0.5, 0.3636], ["Pt", "1b", 0, 0, 0.5], ["Pt", "2g", 0, 0, 0.2553], ["Pt", "2h", 0.5, 0.5, 0.1216]], "relaxed_in": "r²SCAN", "starting_structure": "a calculated one from the Alexandria database"}, "values": {"plasma_frequency_eV": 3.27, "rms_fermi_velocity_1e5_m_per_s": 3.28, "resistivity_times_mean_free_path_1e-16_ohm_m2": 17.1, "lowest_plasma_frequency_eV": 2.63, "highest_plasma_frequency_eV": 3.54, "resistivity_times_mean_free_path_along_best_axis_1e-16_ohm_m2": 15.3, "resistivity_times_mean_free_path_along_worst_axis_1e-16_ohm_m2": 22.3}, "ground_state": {"method": "r²SCAN", "program": "dft", "energy_above_hull_meV_per_atom": 64, "magnetic_order": "none"}, "notes_on_the_results": {"notes": ["The plasma frequency is 3.54 eV in the ab plane and 2.63 along c, with a root mean square of 3.27. On their own k-mesh, these sums have 0.62 states per eV and atom at the Fermi level.", "The resistivity times λ is 15.3 × 10⁻¹⁶ Ω m² in the ab plane and 22.3 along c, with a harmonic mean of 17.1."]}, "run_times": {"this_property": ["r²SCAN single point with band energies, 2 runs (8 atoms, 324 k-points): 16 s (bands at 72 k-points) and 18 s (bands at 162 k-points) on 4 vCPUs (AMD EPYC).", "r²SCAN single point with band energies, 3 runs (8 atoms, 324 k-points): from 11 s (bands at 385 k-points) to 16 s (bands at 320 k-points) on 16 vCPUs (AMD EPYC), summing to 39 s.", "BoltzTraP2, band interpolation and Boltzmann transport, 3 runs (8 atoms, 5 bands): from 6 s (72 irreducible k-points) to 6 s (385 irreducible k-points) on 4 vCPUs (AMD EPYC), summing to 18 s.", "Together these used 14 vCPU-minutes."]}}